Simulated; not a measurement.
{"formula": "Ba2InSbSe5", "space_group": "Cmc2_1", "property": "the band gap in the modified Becke–Johnson potential, a semilocal stand-in for a hybrid", "method": {"name": "the mBJ potential, starting from the crystal as relaxed in r²SCAN+rVV10", "program": "VASP 6.6.1", "run_in": "mBJ", "in_general": "Tran and Blaha's potential (2009) is made for gaps. It is self-consistent on the ground state's structure and magnetic order, without spin–orbit coupling. In our tests against measured gaps, it erred by 0.2 eV without bias for 29 common s–p semiconductors, where r²SCAN was 0.55 too low. mBJ averaged 0.7 too low for wide-gap insulators, 0.4 for empty d shells and 1.3 for copper(I). Open d shells can be far off. VASP gives the potential and its levels, and our own scripts find the band edges.", "caveats": ["The authors of mBJ fitted its two parameters to the measured band gaps of 23 solids, and this crystal may have been among them."]}, "structure": {"cell": {"a": 4.304, "b": 19.022, "c": 13.157}, "sites": [["Ba", "4a", 0, 0.1134, 0], ["Ba", "4a", 0, 0.1297, 0.3788], ["In", "4a", 0, 0.4393, 0.2418], ["Sb", "4a", 0, 0.218, 0.6658], ["Se", "4a", 0, 0.0439, 0.6306], ["Se", "4a", 0, 0.2836, 0.0252], ["Se", "4a", 0, 0.3104, 0.3213], ["Se", "4a", 0, 0.3545, 0.687], ["Se", "4a", 0, 0.4963, 0.9121]], "relaxed_in": "r²SCAN+rVV10", "starting_structure": "a measured one from the Crystallography Open Database"}, "values": {"band_gap_in_mBJ_in_eV": 1.39, "excess_of_the_least_direct_gap_over_the_band_gap_in_mBJ_in_eV": 0.48}, "notes_on_the_results": {"notes": ["Band gap in mBJ, by VASP, on the structure that r²SCAN+rVV10 gave: 1.39 eV, indirect, from a point near k = (0.27, 0.95, 0.01) to Γ. The least direct gap is 1.86 eV, at Γ. Here k is in the reciprocal axes of the conventional cell.", "The potential's strength c, which follows from the cell's mean of |∇ρ|/ρ, is 1.24. Becke and Johnson's own potential has c = 1.", "Band gap in r²SCAN+rVV10 itself, by our DFT code in the ground state: 1.12 eV, indirect, from a point near k = (0.27, 0.95, 0.01) to Γ."]}, "run_times": {"this_calculation": ["VASP, mBJ ground state and band-edge search (18 atoms, 20 k-points): 20 min on 16 vCPUs (AMD EPYC)."]}}